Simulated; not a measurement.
{"formula": "Nb2PdTe6", "space_group": "C2/m", "property": "electric field gradients and quadrupole couplings", "method": {"name": "r²SCAN+rVV10", "program": "our DFT code", "known_error": "In our tests on 74 crystals, 83 quadrupole couplings of various elements lay typically 10% from the measured ones, and within 25% four times in five, though small ones can be far off."}, "notes": ["The gradients are for atoms at rest. Vzz is the tensor's principal value of largest size. A coupling is the size of eQVzz/h, for the isotope's tabulated quadrupole moment Q (Stone, IAEA, INDC(NDS)-0833, 2021). A site's number counts its element's sites in the structure's order.", "Spin–orbit coupling is left out, which can move the gradients at and beside Te. In our tests it moved some heavy elements' by next to nothing, and Bi's in Bi₂Se₃ by over half.", "The gradient at Pd is what is left of large parts that cancel. In our repeats of gradients over 0.3 × 10²¹ V/m² that passed our other checks, our DFT code's and VASP's sizes differed by over a quarter at 3 of 36 sites of Pd and 12 of 55 of Pt."], "caution": "Some of these results are doubtful; see the notes after them.", "structure": {"cell": {"a": 13.754, "b": 3.573, "c": 11.262, "beta": 117.33}, "sites": [["Pd", "2a", 0, 0, 0], ["Nb", "4i", 0.3281, 0, 0.7161], ["Te", "4i", -0.0011, 0, 0.2337], ["Te", "4i", 0.2147, 0, 0.1217], ["Te", "4i", 0.3373, 0, 0.4595]], "relaxed_in": "r²SCAN+rVV10", "starting_structure": "a calculated one, made by putting other elements into a structure from the Materials Project or the Crystallography Open Database and relaxing it with the learned potential PET-OMat"}, "values": {"sites": {"Pd": {"Vzz_1e21_V_per_m2": -2.77, "asymmetry": 0.49, "isotope": "105Pd", "quadrupole_coupling_size_MHz": 44.1, "highest_NQR_line_MHz": 12.7}, "Nb": {"Vzz_1e21_V_per_m2": 3.74, "asymmetry": 0.26, "Vzz_axis": "at 80° to its shortest bond (to Te)", "isotope": "93Nb", "quadrupole_coupling_size_MHz": 28.9, "highest_NQR_line_MHz": 4.79}, "Te1": {"Vzz_1e21_V_per_m2": -25.1, "asymmetry": 0.27}, "Te2": {"Vzz_1e21_V_per_m2": 16.7, "asymmetry": 0.42}, "Te3": {"Vzz_1e21_V_per_m2": -10.3, "asymmetry": 0.33}}}, "ground_state": {"method": "r²SCAN+rVV10", "program": "our DFT code", "energy_above_hull_meV_per_atom": 9, "magnetic_order": "none"}, "notes_on_the_results": {"notes": ["By Löwdin's projections, Nb's d orbitals hold 4.31 electrons, and dxy + dx²−y² − (dxz + dyz)/2 − dz² is +0.09, with z along the axis of Vzz. These counts move charge from anions to cations, so they compare only between sites with like neighbours, and to about 0.03 electron. A positive imbalance makes Vzz more positive, but uneven p orbitals, which aren't counted, often outweigh it.", "At Pd, Te1, Te2 and Te3, a coarser mesh of k-points may change the gradient by up to a quarter, or by 0.04 × 10²¹ V/m² where it is small."]}, "run_times": {"this_property": ["Our DFT code, r²SCAN+rVV10 single point with electric field gradients, 2 runs (9 atoms): 22 s (800 k-points) and 37 s (1,728 k-points) on 16 vCPUs (AMD EPYC).", "Our DFT code, r²SCAN+rVV10 single point (9 atoms, 400 k-points): 23 s on 16 vCPUs (AMD EPYC).", "Together these used 22 vCPU-minutes."]}}